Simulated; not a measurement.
{"formula": "MnGaBrCl4", "space_group": "C2/m", "property": "one free layer's structure and bands, and the energy to peel it off the crystal", "method": {"name": "r²SCAN+U+rVV10 (U = 1.7 eV on Mn), with HSE06 for the gap that is marked so", "program": "dft", "known_error": "Layers with moments or a Hubbard U are all but untested against measurement, and in our tests of r²SCAN+rVV10 on others its exfoliation energies lay within the wide scatter of measurements for three crystals and 35% under the one measurement for a fourth, the gaps of 11 monolayers were on average a fifth narrower than tunnelling spectra give on a substrate (which itself narrows them), and the ionisation energies of three dichalcogenides were within 0.15 eV of the usual values on a substrate, so that with the narrow gaps their affinities came out 0.4 to 0.6 eV too large, while wide-gap BN's ionisation energy was 1.5 eV too small. Those tests were all without HSE06."}, "notes": ["Here k is in the reciprocal vectors of the layer's cell.", "The layer's gap and levels depend on the Hubbard U, and on the program: in our tests on three such layers, two programs' gaps differed by 0.03 to 0.5 eV.", "The layer's values leave out spin–orbit coupling.", "The free layer keeps the order of spins that it has within the crystal, and no other was tried.", "The shortest contact between the crystal's layers is Cl–Cl.", "The layer was relaxed with about 14 Å of vacuum between its images, keeping its symmetry, and wasn't tested for distortions or unstable vibrations. Its cell is converged to about 0.3% by its stress, with any steps made between relaxations in fixed cells.", "The space group and the ground state are the bulk crystal's, as are the sizes of the errors in the later notes, though their warnings about the method hold for the layer too.", "The remaining notes are on the crystal's structure and ground state.", "In our tests on five chlorides and bromides, the gap in r²SCAN with a U was up to 1.5 eV too narrow.", "r²SCAN+U+rVV10 can choose the wrong magnetic order, or give one to a crystal that really has none."], "caution": "Some of these results are doubtful; see the notes after them.", "structure": {"free_layer": {"layer_group_in_its_standard_setting": "c2/m11", "cell": {"a": 7.121, "b": 10.075, "gamma": 110.7}, "columns": ["element", "x", "y", "height_Å", "moment_within_its_sphere_μB"], "atoms": [["Mn", 0.0897, 0.1793, -0.486, 4.44], ["Mn", 0.9103, 0.8207, 0.486, -4.44], ["Ga", 0.6768, 0.3536, -0.686, 0.0], ["Ga", 0.3232, 0.6464, 0.686, 0.0], ["Br", 0.9699, 0.9398, -1.758, 0.01], ["Br", 0.0301, 0.0602, 1.758, -0.01], ["Cl", 0.3956, 0.276, -1.889, 0.02], ["Cl", 0.8804, 0.276, -1.889, 0.02], ["Cl", 0.3639, 0.7277, -1.289, 0.0], ["Cl", 0.7919, 0.5837, -0.985, -0.01], ["Cl", 0.2082, 0.4163, 0.985, 0.01], ["Cl", 0.6361, 0.2723, 1.289, 0.0], ["Cl", 0.1196, 0.724, 1.889, -0.02], ["Cl", 0.6044, 0.724, 1.889, -0.02]], "relaxed_in": "r²SCAN+U+rVV10 (U = 1.7 eV on Mn)"}, "bulk_crystal": {"cell": {"a": 12.105, "b": 7.089, "c": 10.352, "beta": 116.9}, "sites": [["Mn", "4i", 0.0418, 0, 0.1837], ["Ga", "4i", 0.3879, 0, 0.6503], ["Br", "4i", 0.1674, 0, 0.0458], ["Cl", "4i", 0.301, 0, 0.7885], ["Cl", "4i", 0.2733, 0, 0.4158], ["Cl", "8j", -0.0154, 0.2557, 0.3045]], "relaxed_in": "r²SCAN+U+rVV10 (U = 1.7 eV on Mn)", "starting_structure": "a calculated one from the Alexandria database"}}, "values": {"exfoliation_energy_meV_per_Å2": 10.2, "exfoliation_energy_meV_per_atom": 48, "layer_band_gap_eV": 3.79, "layer_gap_is_direct": null, "layer_least_direct_gap_eV": 3.82, "layer_least_direct_gap_at": "Γ", "layer_band_gap_hse06_eV": 4.54, "layer_ionisation_energy_eV": 7.24, "layer_electron_affinity_eV": 3.45, "layer_magnetic_order": "antiferromagnetic", "layer_thickness_between_outermost_nuclei_Å": 3.78, "layer_strain_when_freed_percent": {"least": 0.5, "greatest": 1.0}, "layer_spacing_in_the_crystal_Å": 5.99, "shortest_contact_between_layers_Å": 3.63}, "ground_state": {"method": "r²SCAN+U+rVV10", "program": "dft", "energy_above_hull_meV_per_atom": 54, "magnetic_order": "antiferromagnetic"}, "notes_on_the_results": {"notes": ["The layer's gap comes out indirect, with its valence top at a point near k = (0.4, −0.2) and its conduction bottom at Γ, but by under 0.1 eV, too little for the method to settle.", "In HSE06, by the DFT code, at the same positions and without spin–orbit coupling, the layer's gap is 4.54 eV. The crystal's gap in HSE06 is 4.38 eV.", "The remaining notes are on the crystal's structure and ground state.", "The crystal's relaxation moved far from the starting structure."]}, "run_times": {"this_property": ["r²SCAN+U+rVV10 single point, 14 runs (14 atoms, spin-polarised): from 14 s to 53 s (both of those: 80 k-points) on 16 vCPUs, summing to 7.2 min.", "r²SCAN+U+rVV10 relaxation in a fixed cell, 4 runs (14 atoms, 16 k-points, spin-polarised, cell with vacuum): from 35 s (6 steps) to 65 s (7 steps) on 16 vCPUs (Intel Xeon), summing to 3.5 min.", "r²SCAN+U+rVV10 single point with band energies, 2 runs (14 atoms, 16 k-points, spin-polarised, cell with vacuum): 47 s (bands at 26 k-points) and 77 s (bands at 23 k-points) on 16 vCPUs (Intel Xeon).", "HSE06 single point with band energies (14 atoms, 5 k-points, bands at 2 k-points, spin-polarised, cell with vacuum): 28 s on 32 vCPUs (AMD EPYC).", "HSE06 single point with band energies (14 atoms, 15 k-points, bands at 1 k-point, spin-polarised): 15 s on 16 vCPUs (AMD EPYC).", "Together these used 3.7 vCPU-hours."]}}